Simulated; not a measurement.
{"formula": "Bi2GeO5", "space_group": "Cm", "property": "electric field gradients and quadrupole couplings", "method": {"name": "r²SCAN", "program": "dft", "known_error": "In our tests on 74 crystals, 83 quadrupole couplings of various elements lay typically 10% from the measured ones, and within 25% four times in five, though small ones can be far off."}, "notes": ["The gradients are for atoms at rest. Vzz is the tensor's principal value of largest size. A coupling is the size of eQVzz/h, for the isotope's tabulated quadrupole moment Q (Stone, IAEA, INDC(NDS)-0833, 2021, and for Bi arXiv:2503.19488). A site's number counts its element's sites in the structure's order. The gradients are calculated with harder PAW data than usual, which can change the gradients at elements other than Bi by about a tenth.", "Spin–orbit coupling is left out, which can move the gradients at and beside Bi. In our tests it moved some heavy elements' by next to nothing, and Bi's in Bi₂Se₃ by over half.", "The remaining notes are on the crystal's structure and ground state.", "With spin–orbit coupling a gap in r²SCAN is usually too narrow, so it needn't be nearer the real one than the gap without."], "caution": "Some of these results are doubtful; see the notes after them.", "structure": {"cell": {"a": 7.539, "b": 8.147, "c": 5.646, "beta": 131.39}, "sites": [["Bi", "4b", 0, 0.229, 0], ["Ge", "2a", 0.0919, 0, 0.614], ["O", "2a", 0.4076, 0, 0.8607], ["O", "2a", 0.9104, 0, 0.7181], ["O", "2a", 0.9328, 0, 0.2095], ["O", "4b", 0.1249, 0.233, 0.7007]], "relaxed_in": "r²SCAN", "starting_structure": "a calculated one from the Alexandria database"}, "values": {"sites": {"Bi": {"Vzz_1e21_V_per_m2": -42.8, "asymmetry": 0.58, "Vzz_axis": "at 17° to its shortest bond (to O)", "isotope": "209Bi", "quadrupole_coupling_size_MHz": 436, "highest_NQR_line_MHz": 70.7}, "Ge": {"Vzz_1e21_V_per_m2": 7.2, "asymmetry": 0.39, "isotope": "73Ge", "quadrupole_coupling_size_MHz": 34.1, "highest_NQR_line_MHz": 5.61}, "O1": {"Vzz_1e21_V_per_m2": -5.45, "asymmetry": 0.77, "isotope": "17O", "quadrupole_coupling_size_MHz": 3.37, "highest_NQR_line_MHz": 0.926}, "O2": {"Vzz_1e21_V_per_m2": -5.12, "asymmetry": 0.59, "isotope": "17O", "quadrupole_coupling_size_MHz": 3.17, "highest_NQR_line_MHz": 0.897}, "O3": {"Vzz_1e21_V_per_m2": 7.3, "asymmetry": 0.57, "isotope": "17O", "quadrupole_coupling_size_MHz": 4.52, "highest_NQR_line_MHz": 1.28}, "O4": {"Vzz_1e21_V_per_m2": -5.14, "asymmetry": 0.91, "isotope": "17O", "quadrupole_coupling_size_MHz": 3.18, "highest_NQR_line_MHz": 0.854}}}, "ground_state": {"method": "r²SCAN", "program": "dft", "energy_above_hull_meV_per_atom": 117, "magnetic_order": "none"}, "notes_on_the_results": {"notes": ["By Löwdin's projections, Bi's p orbital along the axis of Vzz holds 0.63 electrons, and the two across it 0.51 each on average. These counts move charge from anions to cations, so they compare only between sites with like neighbours, and to about 0.03 electron. In our tests an imbalance of under 0.2 electron followed the gradient poorly.", "Where the asymmetry is near 1, Vzz's sign and axis say little.", "The remaining notes are on the crystal's structure and ground state.", "Another structure of this formula, one from the Materials Project in space group Cmc2_1, lies 109 meV per atom below the crystal.", "Without spin–orbit coupling, a wide gap in r²SCAN of an oxide of Bi is typically within about 10% of the measured edge of absorption."]}, "run_times": {"this_property": ["r²SCAN single point with electric field gradients (8 atoms, 300 k-points, 800 eV cutoff): 42 s on 4 vCPUs (AMD EPYC).", "r²SCAN single point (8 atoms, 300 k-points): 23 s on 4 vCPUs (AMD EPYC).", "Together these used 4.3 vCPU-minutes."]}}